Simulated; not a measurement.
{"formula": "Ca3Ag4Zn4", "space_group": "C2/m", "property": "relaxed structure and formation energy", "method": {"name": "r²SCAN", "program": "dft", "known_error": "On alloys and other crystals with few anions or none in our tests, it missed measured formation enthalpies by 0.05 eV per atom and volumes by 1.5% on average. Its competing phases and elements may have used any of our builds. Put on one zero, their energies agreed within 0.13 meV per atom in nine of ten, but about one magnetic run in fifty ended in another state."}, "notes": ["The hull is built from a list of measured and predicted phases of these elements, in the same method. Most of those were relaxed by a learned potential and then loosely by DFT, which in a few left the potential's cell as it was.", "In our tests the cohesive energies of 22 transition metals missed by 0.4 eV per atom on average, and a compound carries its elements' errors in proportion.", "The states at the Fermi level are averaged over about 0.1 eV.", "A label such as Ca1 counts that element's sites, in the structure's order.", "The crystal's structure is within 0.1 Å of space group Immm.", "The formation energy is relative to fcc Ca, fcc Ag and hcp Zn.", "Our list of phases has no other structure of this formula, so none was compared."], "structure": {"cell": {"a": 27.824, "b": 3.897, "c": 4.437, "beta": 98.93}, "sites": [["Ca", "2a", 0, 0, 0], ["Ca", "4i", 0.1466, 0, 0.6427], ["Ag", "4i", 0.309, 0, 0.8145], ["Ag", "4i", 0.4498, 0, 0.4518], ["Zn", "4i", 0.2547, 0, 0.2605], ["Zn", "4i", 0.4029, 0, 0.9063]], "relaxed_in": "r²SCAN", "before_relaxation": {"source": "a calculated one from the Alexandria database", "space_group": "C2/m", "cell": {"a": 28.397, "b": 3.752, "c": 4.594, "beta": 98.93}, "sites": [["Ca", "2a", 0, 0, 0], ["Ca", "4i", 0.1453, 0, 0.6455], ["Ag", "4i", 0.3105, 0, 0.8096], ["Ag", "4i", 0.4497, 0, 0.4486], ["Zn", "4i", 0.2581, 0, 0.2579], ["Zn", "4i", 0.4042, 0, 0.9046]]}}, "values": {"formation_energy_eV_per_atom": -0.233, "energy_above_hull_meV_per_atom": 47, "cohesive_energy_eV_per_atom": 2.38, "band_gap_eV": 0.0, "states_at_fermi_level_per_eV_per_atom": 0.46, "unenhanced_sommerfeld_coefficient_mJ_per_K2_per_mol_of_atoms": 1.08, "density_g_per_cm3": 5.68, "volume_Å3_per_atom": 21.6, "magnetic_order": "none", "dimensions_of_bonding": 3, "is_polar": false, "nearest_neighbours_Å": {"Ag–Zn": 2.56, "Ca–Ag": 3.19}, "neighbours": {"Ca1": "8 Ag at 3.26 Å and 4 Zn at 3.30 Å", "Ca2": "6 Ag (2 at 3.19, 2 at 3.20 and 2 at 3.29 Å) and 6 Zn (4 at 3.25 and 2 at 3.34 Å)", "Ag1": "5 Zn at 2.58 to 2.68 Å and 4 Ca (2 at 3.19 and 2 at 3.20 Å)", "Ag2": "2 Zn at 2.56 and 2.57 Å, 1 Ag at 2.76 Å and 6 Ca (4 at 3.26 and 2 at 3.29 Å)", "Zn1": "4 Ag (2 at 2.62, 1 at 2.67 and 1 at 2.68 Å), 4 Zn (2 at 2.93 and 2 at 3.00 Å) and 2 Ca at 3.34 Å", "Zn2": "3 Ag (1 at 2.56, 1 at 2.57 and 1 at 2.58 Å) and 6 Ca (4 at 3.25 and 2 at 3.30 Å)"}, "shortest_distances_of_other_pairs_Å": {"Ca–Ca": 3.9}, "lowest_mixture_of_other_formulas": [{"formula": "Ca2Ag3Zn", "space_group": "Cm", "share_of_atoms": 0.667, "formation_energy_eV_per_atom": -0.294, "structure_is_from": "OQMD"}, {"formula": "CaAgZn5", "space_group": "Pnma", "share_of_atoms": 0.212, "formation_energy_eV_per_atom": -0.245, "structure_is_by_analogy": true}, {"formula": "CaZn5", "space_group": "P6/mmm", "share_of_atoms": 0.121, "formation_energy_eV_per_atom": -0.263, "structure_is_from": "the Materials Project"}], "energy_above_that_mixture_meV_per_atom": 47}, "notes_on_the_results": {"notes": ["DFT reaches this structure both by itself and after a learned potential has taken the relaxation's first steps. No distortion of lower symmetry was looked for, except any that an order of spins or orbitals brings, so the crystal may be unstable against one.", "No lower state came from starting with parallel spins."]}, "run_times": {"relaxation_and_ground_state": ["The learned potential PET-MAD, first guess at the structure, which DFT may not use (11 atoms): 11 s on 4 vCPUs (AMD EPYC).", "r²SCAN single point, 3 runs (11 atoms): from 15 s (140 k-points, light settings) to 21 s (49 k-points, spin-polarised) on 4 vCPUs (AMD EPYC), summing to 55 s.", "r²SCAN single point, 2 runs (11 atoms, 140 k-points, spin-polarised, light settings): 10 s each on 16 vCPUs (AMD EPYC).", "r²SCAN relaxation, 3 runs (11 atoms): from 10 s (81 k-points, 5 steps) to 28 s (196 k-points, 8 steps) on 16 vCPUs (AMD EPYC), summing to 56 s.", "r²SCAN single point with band energies (11 atoms, 196 k-points, bands at 264 k-points): 31 s on 16 vCPUs (AMD EPYC).", "Together these used 33 vCPU-minutes."]}}